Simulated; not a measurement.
{"material": "amorphous SiO₂/largely crystalline HfO₂ with an oxide layer of Al, at 3.6×10¹⁴ cations/cm²", "family": "thinner and thicker dipole layers between amorphous silica and largely crystalline hafnia", "design": {"dopant": "Al", "codopant": null, "share": 50, "cations": 4}, "added_cations_1e14_per_cm2": {"Al": 3.63}, "method": "Learned potentials made this structure. NEP89 quenched the two films, and PET-MAD relaxed them, and then, with every mass set to 25 u, melted the middle of the stack at 5000 K, held it at 3200 K for 4.5 ps, cooled it to 1400 K in 9 ps and then to 100 K, and relaxed it. r²SCAN at 500 eV (PAW, Γ point, dipole correction) then relaxed it for up to 12 steps, towards 0.12 eV/Å. Atoms tagged 0 stayed where the potentials put them, and those tagged 2 moved as one body. The undoped stacks' and crystalline oxides' values were calculated beforehand in the DFT code, with the same PAW files. A threshold shift is the vacuum step of a blank, which is the same stack with a layer of HfO₂, less this stack's. The blank's layer has as many cations as this one. What HSE06 adds to the blank is taken from a blank with eight. No cell was tested for whether bonds still join the silica to the hafnia.", "check_against_measurements": "At this dose the method failed its check. With La, Al and Y, mean shifts from the blank were 0.165 V off, where predicting no shift gives 0.166, though the three came out in the measured order. From the stack with no layer, which wasn't the check's zero, they were 0.05 V off. The measured values were interpolated or scaled from other doses, and the other elements and quantities are unchecked at this one. Measured with Al alone, in other stacks: +40 mV for each 10¹⁴/cm² (Suarez-Segovia et al., IEEE Electron Device Letters), and +0.12 V for 0.56 nm of its oxide (Zheng et al., IEEE Transactions on Electron Devices, 2022).", "limits": "There is no silicon channel, gate metal or fixed charge, and the layer was put at the interface by hand. The potentials have no explicit long-range electrostatics. PET-MAD's energies favour large dipoles more than r²SCAN's do, so it probably exaggerates differences between layers. The slab's free faces can set its gap. The melt's height is fixed by an assumed volume for each oxide, which the added thickness mostly repeats.", "note": "This is one small glass. Its step scatters from glass to glass by 0.6 to 1.2 V, depending on the layer, so only the mean of many is a prediction. A state's shares are as the DFT code divides it among the atoms, and another division would give other shares.", "zero_of_the_shifts": "The blank only adds HfO₂ to HfO₂, which should shift nothing, yet its vacuum step lies 0.21 ± 0.05 V from that of the stack with no layer, for an unknown cause. So the zero of these shifts is unsure by about that much, and those from the blank were mostly more negative than the measured ones.", "threshold_shift_of_all_cells_V": {"mean": 0.254, "standard_error": 0.081, "cells": 128, "mean_from_the_stack_with_no_layer": 0.468}, "r2SCAN": {"vacuum_step_hafnia_less_silica_eV": -1.921, "slab_gap_eV": 3.862, "highest_filled_state_shares": {"O": 0.96, "Si": 0.04, "Hf": 0.0, "Al": 0.0}, "lowest_empty_state_shares": {"O": 0.39, "Si": 0.01, "Hf": 0.6, "Al": 0.0}, "threshold_shift_V": 0.533, "largest_force_left_eV_per_angstrom": 0.098, "dopants": {"Al": {"effective_coordination_number": 3.48, "oxygen_bond_angstrom": 1.731, "share_of_its_oxygens_on_Si": 0.64, "share_of_its_oxygens_on_Hf": 0.5}}, "Si_O_Si_bridges": 38, "oxygens_on_one_Si": 20, "O_O_bonds": 0}, "structure_from_the_learned_potentials": {"cell_angstrom": [10.5, 10.5, 28.0], "elements": "O O Si O Si O O O O O Si Si O O O O O O O Si O O Si O O O O O Si O O O O Si O Si O Si O O Si O O O Si O O O Si O Si Si Si Si Si O O O O O O O O O Si Si Si Si O Si O Si O O O Hf O O O O O O O Hf Hf O O O O O Hf Hf O O O O O O Hf Hf O O Hf O Hf O O Hf Hf O Hf Hf O O Hf O Hf O O Hf O O O O O O Hf O Hf O O Hf O O O Hf O Hf Hf O O Hf Hf O O O Al O O O Al O Al Al", "tags": "1110110010000111110001001100101010111010100110110100000000110000011111112122121211122221112122111121111112211221122212222121222211221112112221121111111111", "positions_angstrom": [[6.53, 3.067, 12.482], [10.291, 4.654, 9.892], [1.245, 0.738, 9.525], [2.556, 7.418, 8.958], [3.218, 9.942, 15.466], [5.841, 7.594, 15.611], [2.048, 0.667, 8.131], [3.734, 3.728, 6.197], [1.308, 9.678, 10.037], [0.396, 8.59, 7.913], [4.088, 7.032, 8.607], [5.14, 9.681, 7.078], [4.251, 5.845, 7.52], [5.083, 7.872, 18.182], [4.249, 9.009, 11.76], [3.039, 0.906, 16.25], [0.428, 7.24, 10.324], [4.587, 2.45, 14.146], [7.866, 5.01, 7.808], [4.957, 4.532, 6.882], [5.914, 10.472, 8.28], [8.153, 0.003, 9.655], [1.022, 4.642, 8.771], [4.654, 8.32, 7.817], [10.03, 10.154, 13.167], [6.467, 8.787, 10.435], [7.579, 8.41, 8.109], [7.849, 2.363, 8.547], [0.318, 10.397, 14.524], [9.134, 9.117, 6.036], [0.467, 1.418, 14.976], [1.551, 3.405, 7.859], [7.144, 4.231, 10.204], [1.189, 8.236, 9.261], [6.033, 10.19, 16.556], [0.735, 5.713, 10.806], [5.794, 7.081, 12.509], [7.139, 3.821, 8.627], [7.02, 5.386, 14.502], [9.204, 5.132, 5.665], [6.001, 1.952, 13.522], [6.347, 9.361, 6.003], [3.873, 10.435, 6.405], [2.068, 5.139, 9.956], [5.348, 7.904, 11.206], [7.524, 7.031, 5.922], [7.011, 1.652, 14.738], [10.265, 1.299, 9.169], [2.306, 0.413, 6.547], [5.646, 0.636, 12.595], [7.704, 5.474, 6.26], [7.001, 9.549, 9.103], [0.225, 5.644, 6.053], [2.143, 3.384, 6.317], [7.676, 8.526, 6.483], [5.615, 3.677, 8.098], [6.231, 4.824, 5.853], [2.024, 1.841, 5.814], [4.79, 6.874, 10.059], [8.601, 2.205, 11.056], [0.423, 7.21, 5.597], [0.58, 5.734, 7.646], [1.295, 9.807, 5.881], [1.266, 4.502, 5.488], [0.193, 8.676, 6.321], [7.398, 4.982, 16.015], [7.759, 3.519, 11.529], [8.735, 1.493, 9.609], [8.714, 4.475, 12.396], [6.854, 8.85, 15.959], [2.963, 0.655, 12.721], [4.296, 10.263, 12.774], [9.155, 6.852, 20.677], [5.193, 2.477, 16.816], [7.406, 9.605, 22.451], [5.658, 8.316, 22.071], [0.932, 2.895, 17.644], [2.16, 4.332, 20.488], [2.247, 6.327, 16.977], [3.909, 1.922, 22.51], [0.188, 4.246, 14.942], [7.471, 9.312, 14.587], [9.057, 1.052, 16.913], [9.162, 3.074, 22.075], [0.407, 0.488, 20.977], [5.663, 4.324, 20.491], [0.411, 1.922, 22.504], [3.92, 0.28, 18.825], [0.518, 0.389, 18.771], [3.136, 8.678, 16.501], [9.156, 8.317, 22.07], [9.102, 6.551, 18.217], [3.903, 9.606, 22.445], [7.407, 7.165, 22.498], [5.968, 5.112, 16.874], [0.89, 6.684, 14.741], [3.967, 5.451, 18.628], [8.696, 5.934, 16.378], [7.407, 5.733, 20.971], [9.253, 9.962, 18.166], [4.346, 9.768, 14.366], [0.745, 5.602, 12.41], [4.324, 6.658, 16.879], [3.381, 2.962, 18.59], [2.189, 4.982, 14.408], [3.904, 7.167, 22.497], [3.907, 4.362, 22.443], [2.08, 4.615, 18.181], [7.071, 1.655, 16.75], [0.403, 9.608, 22.442], [3.906, 5.736, 20.971], [5.428, 3.783, 18.43], [7.473, 5.857, 18.924], [7.411, 1.92, 22.512], [3.908, 0.488, 20.983], [0.409, 4.363, 22.439], [1.146, 7.944, 16.185], [5.661, 9.575, 20.493], [2.158, 6.855, 20.673], [5.662, 3.071, 22.078], [2.16, 1.603, 20.689], [8.972, 7.369, 13.284], [5.657, 6.849, 20.681], [7.056, 2.784, 18.44], [2.155, 9.578, 20.487], [9.16, 4.328, 20.488], [2.16, 3.074, 22.073], [5.66, 1.599, 20.696], [2.268, 1.337, 18.292], [10.394, 8.197, 17.845], [9.158, 1.603, 20.691], [7.409, 0.486, 20.984], [0.314, 5.543, 18.756], [1.77, 9.624, 14.754], [7.39, 0.139, 18.814], [2.156, 8.319, 22.067], [8.138, 3.505, 16.163], [5.552, 9.68, 18.484], [0.406, 5.738, 20.966], [7.412, 4.361, 22.446], [9.151, 9.578, 20.491], [10.118, 2.761, 16.135], [9.613, 5.628, 13.657], [0.408, 7.167, 22.493], [1.858, 1.818, 10.555], [4.015, 6.029, 14.708], [2.408, 2.15, 12.126], [7.85, 8.53, 17.262], [10.036, 9.276, 15.492], [2.81, 3.883, 16.026], [8.957, 8.948, 13.857], [2.367, 3.574, 13.073], [5.668, 6.497, 14.108], [3.876, 2.505, 15.69]]}, "structure_after_r2SCAN": {"cell_angstrom": [10.5, 10.5, 28.0], "elements": "O O Si O Si O O O O O Si Si O O O O O O O Si O O Si O O O O O Si O O O O Si O Si O Si O O Si O O O Si O O O Si O Si Si Si Si Si O O O O O O O O O Si Si Si Si O Si O Si O O O Hf O O O O O O O Hf Hf O O O O O Hf Hf O O O O O O Hf Hf O O Hf O Hf O O Hf Hf O Hf Hf O O Hf O Hf O O Hf O O O O O O Hf O Hf O O Hf O O O Hf O Hf Hf O O Hf Hf O O O Al O O O Al O Al Al", "tags": "1110110010000111110001001100101010111010100110110100000000110000011111112122121211122221112122111121111112211221122212222121222211221112112221121111111111", "positions_angstrom": [[6.496, 2.953, 12.324], [10.281, 4.647, 9.882], [1.205, 0.717, 9.485], [2.556, 7.418, 8.958], [3.178, 9.786, 15.24], [5.783, 7.384, 15.368], [2.048, 0.667, 8.131], [3.734, 3.728, 6.197], [1.288, 9.676, 10.038], [0.396, 8.59, 7.913], [4.088, 7.032, 8.607], [5.14, 9.681, 7.078], [4.251, 5.845, 7.52], [5.065, 7.601, 17.933], [4.147, 8.868, 11.586], [2.962, 0.755, 15.991], [0.439, 7.232, 10.336], [4.508, 2.318, 13.899], [7.866, 5.01, 7.808], [4.957, 4.532, 6.882], [5.914, 10.472, 8.28], [8.148, -0.014, 9.674], [1.022, 4.642, 8.771], [4.654, 8.32, 7.817], [10.009, 9.995, 12.958], [6.453, 8.774, 10.412], [7.579, 8.41, 8.109], [7.849, 2.363, 8.547], [0.297, 10.242, 14.313], [9.134, 9.117, 6.036], [0.455, 1.27, 14.745], [1.551, 3.405, 7.859], [7.184, 4.235, 10.196], [1.189, 8.236, 9.261], [5.957, 9.952, 16.287], [0.715, 5.694, 10.807], [5.816, 7.034, 12.392], [7.139, 3.821, 8.627], [6.883, 5.165, 14.231], [9.204, 5.132, 5.665], [5.921, 1.808, 13.287], [6.347, 9.361, 6.003], [3.873, 10.435, 6.405], [2.058, 5.136, 9.965], [5.345, 7.841, 11.109], [7.524, 7.031, 5.922], [6.915, 1.418, 14.484], [10.24, 1.254, 9.063], [2.306, 0.413, 6.547], [5.525, 0.536, 12.32], [7.704, 5.474, 6.26], [7.001, 9.549, 9.103], [0.225, 5.644, 6.053], [2.143, 3.384, 6.317], [7.676, 8.526, 6.483], [5.615, 3.677, 8.098], [6.231, 4.824, 5.853], [2.024, 1.841, 5.814], [4.839, 6.771, 9.999], [8.652, 2.158, 11.02], [0.423, 7.21, 5.597], [0.58, 5.734, 7.646], [1.295, 9.807, 5.881], [1.266, 4.502, 5.488], [0.193, 8.676, 6.321], [7.28, 4.738, 15.723], [7.78, 3.449, 11.481], [8.739, 1.466, 9.567], [8.739, 4.323, 12.413], [6.791, 8.636, 15.676], [2.851, 0.501, 12.583], [4.205, 10.138, 12.572], [9.069, 6.556, 20.365], [5.121, 2.246, 16.534], [7.319, 9.308, 22.138], [5.572, 8.02, 21.759], [0.863, 2.651, 17.397], [2.074, 4.036, 20.175], [2.199, 6.174, 16.757], [3.823, 1.626, 22.197], [0.17, 4.109, 14.863], [7.409, 9.153, 14.329], [8.978, 0.864, 16.65], [9.076, 2.777, 21.763], [0.321, 0.192, 20.664], [5.577, 4.028, 20.178], [0.325, 1.626, 22.192], [3.824, 0.034, 18.536], [0.442, 0.125, 18.459], [3.13, 8.553, 16.307], [9.07, 8.02, 21.757], [9.021, 6.29, 17.894], [3.817, 9.31, 22.133], [7.321, 6.868, 22.185], [5.87, 4.873, 16.585], [0.729, 6.595, 14.662], [3.9, 5.205, 18.366], [8.601, 5.714, 16.007], [7.321, 5.437, 20.658], [9.171, 9.731, 17.838], [4.314, 9.627, 14.148], [0.725, 5.524, 12.416], [4.269, 6.423, 16.633], [3.32, 2.722, 18.317], [2.057, 4.898, 14.226], [3.818, 6.87, 22.184], [3.821, 4.065, 22.13], [2.017, 4.382, 17.865], [6.984, 1.416, 16.486], [0.317, 9.311, 22.129], [3.82, 5.439, 20.658], [5.352, 3.533, 18.136], [7.408, 5.568, 18.595], [7.325, 1.624, 22.2], [3.822, 0.192, 20.671], [0.323, 4.067, 22.126], [1.117, 7.829, 16.058], [5.575, 9.278, 20.18], [2.072, 6.558, 20.361], [5.576, 2.774, 21.765], [2.074, 1.306, 20.376], [8.907, 7.236, 13.072], [5.571, 6.552, 20.368], [6.984, 2.547, 18.169], [2.069, 9.282, 20.175], [9.074, 4.031, 20.175], [2.074, 2.778, 21.761], [5.574, 1.303, 20.383], [2.188, 1.119, 18.031], [10.308, 7.948, 17.63], [9.072, 1.307, 20.379], [7.323, 0.189, 20.672], [0.213, 5.271, 18.423], [1.726, 9.436, 14.548], [7.299, -0.128, 18.506], [2.07, 8.022, 21.754], [8.04, 3.287, 15.888], [5.44, 9.426, 18.182], [0.32, 5.441, 20.653], [7.326, 4.064, 22.133], [9.065, 9.282, 20.178], [10.037, 2.557, 15.91], [9.499, 5.554, 13.676], [0.322, 6.871, 22.18], [1.79, 1.826, 10.491], [3.914, 5.892, 14.482], [2.371, 2.043, 12.05], [7.809, 8.282, 16.944], [9.985, 9.191, 15.336], [2.782, 3.762, 15.854], [8.902, 8.823, 13.611], [2.298, 3.44, 12.998], [5.571, 6.315, 13.895], [3.782, 2.358, 15.438]]}, "run_times": ["melt and quench of 2 cells with the learned potential PET-MAD, 64 runs (154 atoms): 1,910 to 7,190 s each on 4 vCPUs (AMD EPYC, Intel Xeon).", "r²SCAN relaxation, 128 runs (154 atoms): 103 to 840 s each on 16 vCPUs (AMD EPYC, Intel Xeon).", "HSE06 single point, 4 runs (154 atoms): 361 to 595 s each on 16 vCPUs (AMD EPYC)."]}